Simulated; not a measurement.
{"formula": "CsPb2TiCl8", "space_group": "P-1", "property": "magnetic ground state among collinear orders", "method": {"name": "r²SCAN+U+rVV10 (U = 1.4 eV on Ti)", "program": "dft", "known_error": "On oxides and halides with a U in our tests, it told rightly whether a magnet has a net moment or is an antiferromagnet in 158 of 184, missed measured ordered moments by 0.3 μB on average, and gave an order to 10 of 11 that really have none. Its competing phases and elements may have used any of our builds. Put on one zero, their energies agreed within 0.13 meV per atom in nine of ten, but about one magnetic run in fifty ended in another state."}, "notes": ["The moments are spins alone, and a site's is that within a sphere whose radius is about 0.4 of its atom's shortest bond.", "The values with spin–orbit coupling rest on a further run, with no atom moved and the spins started along c. All the others leave it out.", "In our tests on five chlorides and bromides, the gap in r²SCAN with a U was up to 1.5 eV too narrow.", "A U can give moments to a compound with one d electron that really has none, as it does the metal SrVO₃, and VO₂, whose ions really pair."], "caution": "Some of these results are doubtful; see the notes after them.", "values": {"magnetic_order": "ferromagnetic", "kind_of_order_is_decided_in_this_method": false, "net_moment_μB_per_formula_unit": 1.0, "magnetisation_T": 0.034, "site_moments_μB": {"Ti": 0.83}, "with_spin_orbit": {"sizes_of_spin_moments_μB": {"Ti": 0.83}, "net_spin_moment_μB_per_formula_unit": 1.0}, "without_it_on_the_same_k_points": {"sizes_of_spin_moments_μB": {"Ti": 0.83}, "net_spin_moment_μB_per_formula_unit": 1.0}}, "structure": {"cell": {"a": 6.734, "b": 6.578, "c": 8.247, "alpha": 72.29, "beta": 90.92, "gamma": 91.74}, "sites": [["Cs", "1a", 0, 0, 0], ["Pb", "2i", 0.4622, 0.4586, 0.2658], ["Ti", "1g", 0, 0.5, 0.5], ["Cl", "2i", 0.0389, 0.421, 0.2274], ["Cl", "2i", 0.2532, 0.7786, 0.4071], ["Cl", "2i", 0.2499, 0.2417, 0.6261], ["Cl", "2i", 0.4743, 0.7734, 0.9604]], "relaxed_in": "r²SCAN+U+rVV10 (U = 1.4 eV on Ti)", "starting_structure": "a calculated one from the Alexandria database"}, "ground_state": {"method": "r²SCAN+U+rVV10", "program": "dft", "energy_above_hull_meV_per_atom": 40}, "notes_on_the_results": {"notes": ["The lowest orders that were compared lie within 1 meV per magnetic atom of each other, so in this method the crystal would order only below about 10 K, if at all, unless other pairs of spins couple more strongly.", "The magnetic order is undecided, since the lowest states are too close to rank with confidence. One of them has opposed spins and no net moment, and the values are for another.", "This is the lowest state found from 13 collinear starts. With the full k-points, and relaxed only where that promised a gain, the best other state, in which the share of Ti–Ti pairs that are opposed is all at 6.58 Å, none at 6.73 Å and none at 8.25 Å, lies within 0.1 meV per Ti of it. The gap depends on the order: in r²SCAN+U+rVV10 and on the same k-points, another state, with opposed spins and no net moment, has a gap that is 0.06 eV wider.", "The electrons with a U may settle in several states, and this is the lowest that a search found in this cell."]}}